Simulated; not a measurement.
{"formula": "Sr2CaPt", "space_group": "Pnma", "property": "plasma frequency and Fermi velocity", "method": {"name": "r²SCAN", "program": "The DFT code and BoltzTraP2 26.3.1", "known_error": "In our tests on 28 metals, its plasma frequencies missed the measured ones by 13% in the median and were mostly too high, most of all in the magnets Fe and FeSn, at 1.7 and 2.6 times the measured."}, "notes": ["BoltzTraP2 interpolated the bands from 1170 irreducible k-points. The sums over the Fermi surface are at 300 K, without spin–orbit coupling. The plasma frequency is Drude's, unscreened. All electrons are taken to have one mean free path λ, which isn't calculated. Correlations that make electrons heavier are left out."], "values": {"plasma_frequency_eV": 2.21, "rms_fermi_velocity_1e5_m_per_s": 3.35, "resistivity_times_mean_free_path_1e-16_ohm_m2": 36.0, "lowest_plasma_frequency_eV": 1.73, "highest_plasma_frequency_eV": 2.48, "resistivity_times_mean_free_path_along_best_axis_1e-16_ohm_m2": 30.3, "resistivity_times_mean_free_path_along_worst_axis_1e-16_ohm_m2": 52.4}, "structure": {"cell": {"a": 7.917, "b": 10.157, "c": 7.045}, "sites": [["Sr", "8d", 0.1673, 0.0702, 0.1748], ["Ca", "4c", 0.0535, 0.25, 0.6657], ["Pt", "4c", 0.3736, 0.25, 0.476]], "relaxed_in": "r²SCAN", "starting_structure": "a calculated one from the Alexandria database"}, "ground_state": {"method": "r²SCAN", "program": "dft", "energy_above_hull_meV_per_atom": 33, "magnetic_order": "none"}, "notes_on_the_results": {"notes": ["The plasma frequency is 2.48 eV along c, 2.36 along a and 1.73 along b, with a root mean square of 2.21. On their own k-mesh, these sums have 0.59 states per eV and atom at the Fermi level.", "The resistivity times λ is 30.3 × 10⁻¹⁶ Ω m² along c, 31.9 along a and 52.4 along b, with a harmonic mean of 36.0."]}, "run_times": {"this_property": ["r²SCAN single point with band energies, 10 runs (16 atoms, 90 k-points): from 16 s (bands at 36 k-points) to 58 s (bands at 585 k-points) on 16 vCPUs (AMD EPYC), summing to 6.5 min.", "BoltzTraP2, band interpolation and Boltzmann transport, 5 runs (16 atoms, 8 bands): from 3 s (36 irreducible k-points) to 13 s (1,170 irreducible k-points) on 4 vCPUs (AMD EPYC), summing to 26 s.", "Together these used 1.8 vCPU-hours."]}}